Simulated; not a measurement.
{"formula": "ScZrPd", "space_group": "P4mm", "property": "Bader charges", "method": {"name": "r²SCAN, with Bader's analysis of the density", "program": "our DFT code", "known_error": "In our tests on over 100 crystals, our DFT code's and VASP's mean charges of an element differed by 0.01 e in the median, and by about 0.3 e at most, in perchlorates, where our DFT code's match a calculation with all the electrons."}, "notes": ["Sites are numbered by element in the order of the structure's list, and are given only where an element's atoms differ by 0.05 e or more.", "A Bader charge is not an oxidation state: in a salt it's usually smaller, and in an alloy it also counts how the atoms share the space.", "Our own script averages the atoms' charges, and gives any maximum of the density on a bond between two like atoms of a non-metal or metalloid to those atoms.", "Electrons between the atoms, as in an electride, count as an atom's unless the density has a maximum there."], "caution": "The crystal's structure or ground state is in some doubt; see the notes after the results.", "values": {"mean_charges_e": {"Sc": 1.45, "Zr": 0.27, "Pd": -1.63}, "charges_of_unlike_sites_e": {"Sc1": 1.3, "Sc2": 1.6, "Zr1": 0.74, "Zr2": -0.21, "Pd1": -1.73, "Pd2": -1.53}, "mean_basin_volumes_Å3": {"Sc": 12.0, "Zr": 22.4, "Pd": 24.9}, "electrons_outside_the_atoms_per_formula_unit": 0.09}, "structure": {"cell": {"a": 3.27, "c": 11.189}, "sites": [["Sc", "1a", 0, 0, 0], ["Sc", "1a", 0, 0, 0.2959], ["Zr", "1a", 0, 0, 0.6026], ["Zr", "1b", 0.5, 0.5, 0.7923], ["Pd", "1b", 0.5, 0.5, 0.1488], ["Pd", "1b", 0.5, 0.5, 0.4437]], "relaxed_in": "r²SCAN", "starting_structure": "a calculated one from the Alexandria database"}, "ground_state": {"method": "r²SCAN", "program": "our DFT code", "energy_above_hull_meV_per_atom": 52, "magnetic_order": "ferromagnetic", "kind_of_order_is_decided_in_this_method": false}, "notes_on_the_results": {"notes": ["The density has maxima away from the nuclei, whose 0.09 electrons per formula unit belong to no atom.", "The remaining notes are on the crystal's structure and ground state.", "The magnetic order is undecided, since the lowest states are too close to rank with confidence. DFT often gives a metal weak moments that the real one lacks, so this one's may not be real."]}, "run_times": {"this_property": ["Our DFT code, r²SCAN single point with Bader charges (6 atoms, 968 k-points, spin-polarised): 3.8 min on 4 vCPUs (Intel Xeon)."]}}